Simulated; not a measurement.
{"formula": "C7H11Cl3O", "space_group": "P-1", "property": "refractive index and optical absorption", "method": {"name": "r²SCAN+rVV10 by independent particles, moved to HSE06's gap, without excitons, local fields, phonons or spin–orbit coupling", "program": "dft", "known_error": "In our tests on three crystals of molecules or rare-gas atoms the refractive index was 6 to 9% too high, partly because their relaxed cells are denser than the measured ones."}, "notes": ["Local fields, which are strong in a molecule or a molecular ion, would lower the index most along its bonds, and can halve the birefringence, though they hardly changed a carbonate's.", "The onsets rest on HSE06's gap, which is too narrow in such crystals, and leave out excitons, which lower a real edge and so take back much of that error, or reverse it. In our two tests, that gap lay 0.3 and 0.4 eV above the measured edge of absorption.", "Coordinates of k are in the reciprocal axes of the conventional cell.", "The remaining notes are on the crystal's structure and ground state.", "In a crystal of molecules, the gap in r²SCAN+rVV10 was typically 35 to 45% narrower than by G₀W₀ in our tests."], "values": {"refractive_index_at_long_wavelengths": 1.63, "electronic_permittivity": 2.65, "refractive_index_at_589_nm": 1.64, "refractive_index_at_589_nm_by_polarisation": {"at 37° from c": 1.58, "at 57° from b": 1.65, "at 32° from a": 1.7}, "birefringence_at_long_wavelengths": 0.114, "birefringence_at_589_nm": 0.121, "abbe_number": 57, "onset_of_direct_absorption_at_1_per_μm_eV": 5.06, "onset_above_band_gap_eV": 0.06, "onset_of_direct_absorption_at_10_per_μm_eV": 7.05, "direct_absorption_at_589_nm_per_μm": 0, "efficiency_of_an_ideal_solar_cell_0.5_μm_thick_by_direct_absorption_percent": 0.0}, "structure": {"cell": {"a": 5.904, "b": 8.785, "c": 9.393, "alpha": 98, "beta": 100.53, "gamma": 99.05}, "sites": [["C", "2i", -0.0018, 0.3777, 0.3073], ["C", "2i", 0.0265, 0.6485, 0.8591], ["C", "2i", 0.0393, 0.1949, 0.0857], ["C", "2i", 0.2477, 0.3746, 0.3838], ["C", "2i", 0.2766, 0.1785, 0.1659], ["C", "2i", 0.3248, 0.2217, 0.3305], ["C", "2i", 0.4576, 0.1812, 0.7846], ["H", "2i", 0.0481, 0.5101, 0.6548], ["H", "2i", 0.0341, 0.1769, 0.9679], ["H", "2i", 0.0895, 0.8995, 0.8932], ["H", "2i", 0.0874, 0.4472, 0.1104], ["H", "2i", 0.1254, 0.7136, 0.6635], ["H", "2i", 0.2065, 0.6484, 0.9141], ["H", "2i", 0.2227, 0.1256, 0.3682], ["H", "2i", 0.2646, 0.3894, 0.503], ["H", "2i", 0.3669, 0.4732, 0.3621], ["H", "2i", 0.4874, 0.1246, 0.8806], ["H", "2i", 0.5092, 0.2231, 0.3753], ["O", "2i", 0.42, 0.129, 0.1019], ["Cl", "2i", 0.2215, 0.0584, 0.6534], ["Cl", "2i", 0.2853, 0.7941, 0.2879], ["Cl", "2i", 0.3825, 0.3645, 0.8399]], "relaxed_in": "r²SCAN+rVV10", "starting_structure": "a measured one from the Crystallography Open Database"}, "ground_state": {"method": "r²SCAN+rVV10", "program": "dft", "energy_above_hull_meV_per_atom": 155, "magnetic_order": "none"}, "notes_on_the_results": {"notes": ["Every transition is moved up by 1.39 eV, which makes the least direct gap 5.02 eV, as in HSE06. The band gap in HSE06 is 4.99 eV, and without phonons nothing is absorbed between the two.", "The transition across r²SCAN+rVV10's least direct gap, at a point near k = (−0.42, 0.25, 0.58), is forbidden or nearly so: its Kane energy 2|p|²/m is under 0.01 eV. No transition at that point up to 3.0 eV higher has a mean Kane energy of 1 eV.", "Some polarisation reaches 1 per μm at 5.04 eV, and each has done so by 5.64 eV. But they don't all reach it at once until 6.75 eV.", "Up to 12 eV, the mean ε₂, smoothed by 0.1 eV, has peaks of 1.3 at 7.7 eV, 1.6 at 8.9 eV, 1.9 at 9.7 eV and 4.3 at 11.5 eV.", "The remaining notes are on the crystal's structure and ground state.", "Its volume ends 8% smaller than in the measured structure from which it began. The calculation leaves out thermal and zero-point expansion."]}, "run_times": {"this_property": ["HSE06 single point with band energies (44 atoms, 12 k-points, bands at 6 k-points): 21 s on 16 vCPUs (AMD EPYC).", "r²SCAN+rVV10 single point with independent-particle optics (44 atoms, 45 k-points, 177 bands, k·p interpolation between the k-points): 18 s on 16 vCPUs (AMD EPYC).", "r²SCAN+rVV10 single point with independent-particle optics (44 atoms, 45 k-points, 1 k-point for the optics, 68 empty bands): 24 s on 16 vCPUs (Intel Xeon).", "Together these used 17 vCPU-minutes."]}}